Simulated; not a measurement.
{"formula": "Zr4Ni3Pt", "space_group": "Pmm2", "property": "plasma frequency and Fermi velocity", "method": {"name": "r²SCAN", "program": "The DFT code and BoltzTraP2 26.3.1", "known_error": "In our tests on 28 metals, its plasma frequencies missed the measured ones by 13% in the median and were mostly too high, most of all in the magnets Fe and FeSn, at 1.7 and 2.6 times the measured."}, "notes": ["BoltzTraP2 interpolated the bands from 648 irreducible k-points. The sums over the Fermi surface are at 300 K, without spin–orbit coupling. The plasma frequency is Drude's, unscreened. All electrons are taken to have one mean free path λ, which isn't calculated. Correlations that make electrons heavier are left out."], "structure": {"cell": {"a": 3.327, "b": 4.12, "c": 10.085}, "sites": [["Zr", "1a", 0, 0, 0], ["Zr", "1b", 0, 0.5, 0.2903], ["Zr", "1c", 0.5, 0, 0.5061], ["Zr", "1d", 0.5, 0.5, 0.7751], ["Ni", "1a", 0, 0, 0.7252], ["Ni", "1b", 0, 0.5, 0.5619], ["Ni", "1c", 0.5, 0, 0.2377], ["Pt", "1d", 0.5, 0.5, 0.0601]], "relaxed_in": "r²SCAN", "starting_structure": "a calculated one from the Alexandria database"}, "values": {"plasma_frequency_eV": 3.5, "rms_fermi_velocity_1e5_m_per_s": 4.14, "resistivity_times_mean_free_path_1e-16_ohm_m2": 17.4, "lowest_plasma_frequency_eV": 3.11, "highest_plasma_frequency_eV": 4.14, "resistivity_times_mean_free_path_along_best_axis_1e-16_ohm_m2": 12.4, "resistivity_times_mean_free_path_along_worst_axis_1e-16_ohm_m2": 22.0}, "ground_state": {"method": "r²SCAN", "program": "dft", "energy_above_hull_meV_per_atom": 14, "magnetic_order": "none"}, "notes_on_the_results": {"notes": ["The plasma frequency is 4.14 eV along a, 3.16 along b and 3.11 along c, with a root mean square of 3.50. On their own k-mesh, these sums have 0.47 states per eV and atom at the Fermi level.", "The resistivity times λ is 12.4 × 10⁻¹⁶ Ω m² along a, 21.7 along c and 22.0 along b, with a harmonic mean of 17.4."]}, "run_times": {"this_property": ["r²SCAN single point with band energies (8 atoms, 324 k-points, bands at 112 k-points): 30 s on 4 vCPUs (AMD EPYC).", "r²SCAN single point with band energies, 4 runs (8 atoms, 324 k-points): from 18 s (bands at 264 k-points) to 26 s (bands at 648 k-points) on 16 vCPUs (AMD EPYC), summing to 84 s.", "BoltzTraP2, band interpolation and Boltzmann transport, 3 runs (8 atoms, 8 bands): from 5 s (112 irreducible k-points) to 5 s (648 irreducible k-points) on 4 vCPUs (AMD EPYC), summing to 15 s.", "Together these used 25 vCPU-minutes."]}}